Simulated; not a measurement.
{"formula": "InAlSnF6", "space_group": "Cm", "property": "Pockels effect", "method": {"name": "r²SCAN perturbation theory for χ⁽²⁾, the Raman tensors and the Born charges, and r²SCAN+rVV10 finite displacements for the vibrations at Γ, in a clamped cell at 0 K and at low optical frequency", "program": "The DFT code, with our own scripts for combining those by Veithen, Gonze and Ghosez's formula", "known_error": "In our tests on ten bulk crystals with gaps over 1.5 eV in r²SCAN, a main entry was typically 16% from the measured one and 0.6 to 1.3 times it, but three or four times off against films of AlN and GaN, and other entries were rougher."}, "notes": ["r is in Voigt's notation, with x, y and z along a, b and c. Symmetry gives the entries that aren't listed, and all change sign in the inverted crystal.", "Each largest value is over all polarisations of the light and directions of the field. The field's sense, which isn't given, is the one that makes r positive, and its parts' signs follow that.", "A field E changes the refractive index n by −n³rE/2.", "The electrons' and the ions' parts are given for the six largest entries only.", "Where a cation has a lone pair, as Pb, Bi and Sn can, r²SCAN can greatly overstate the polar distortion, as it did in PbTiO₃ and Sn₂P₂S₆.", "The values leave out spin–orbit coupling.", "The remaining notes are on the crystal's structure and ground state.", "The gap of a halide in r²SCAN+rVV10 is typically 25 to 35% too narrow, by our tests."], "structure": {"cell": {"a": 9.117, "b": 6.019, "c": 4.92, "beta": 90.42}, "sites": [["In", "2a", 0, 0, 0], ["Al", "2a", 0.3351, 0, 0.4335], ["Sn", "2a", 0.6603, 0, 0.5322], ["F", "2a", 0.2013, 0, 0.6907], ["F", "2a", 0.4958, 0, 0.2008], ["F", "4b", 0.2395, 0.2162, 0.2507], ["F", "4b", 0.4477, 0.2078, 0.6101]], "relaxed_in": "r²SCAN+rVV10", "starting_structure": "a calculated one from the Alexandria database"}, "values": {"largest_r_pm_per_V": 7.63, "largest_n3r_pm_per_V": 42.6, "largest_n3r_over_the_permittivity_along_the_field_pm_per_V": 2.71, "of_the_largest_r": {"light_polarised": "at θ = 73° from z and φ = 43° from x", "field": "at θ = 75° from z and φ = −109° from x", "electrons_part_pm_per_V": -0.23, "ions_part_pm_per_V": 7.86, "clamped_permittivity_along_the_field": 25.2, "vibrations_that_give_most": [{"frequency_cm-1": 64, "part_pm_per_V": 5.81, "kinetic_energy": "48% on F and 46% on In"}]}, "of_the_largest_n3r_over_the_permittivity": {"light_polarised": "at θ = 86° from z and φ = 180° from x", "field": "at θ = 32° from z and φ = 180° from x", "refractive_index": 1.791, "r_pm_per_V": 6.72, "electrons_part_pm_per_V": 0.96, "ions_part_pm_per_V": 5.75, "clamped_permittivity_along_the_field": 14.2, "vibrations_that_give_most": [{"frequency_cm-1": 65, "part_pm_per_V": 4.0, "kinetic_energy": "66% on In, 16% on F and 15% on Sn"}, {"frequency_cm-1": 179, "part_pm_per_V": 1.28, "kinetic_energy": "51% on F and 45% on Sn"}]}, "r_pm_per_V": {"r62": -6.04, "r13": 5.01, "r11": -4.54, "r42": -3.83, "r23": -2.12, "r33": 2.04, "r21": -1.99, "r51": 1.93, "r31": -1.48, "r53": 0.58}, "electrons_parts_pm_per_V": {"r62": 0.39, "r13": 0.15, "r11": -1.33, "r42": 0.03, "r23": 0.03, "r33": 0.97}, "ions_parts_pm_per_V": {"r62": -6.44, "r13": 4.86, "r11": -3.21, "r42": -3.85, "r23": -2.15, "r33": 1.07}, "refractive_indices_for_light_polarised": {"at θ = 12° from z and φ = 180° from x": 1.724, "along b": 1.743, "at θ = 78° from z and φ = 0° from x": 1.797}}, "ground_state": {"method": "r²SCAN+rVV10", "program": "dft", "energy_above_hull_meV_per_atom": 93, "magnetic_order": "none"}, "notes_on_the_results": {"notes": ["The electrons' response keeps r²SCAN's own gap, which is about 4.0 eV on its k-mesh, though a mesh can miss the band edges. The cell is clamped, as above its acoustic resonances, so the part that a piezoelectric strain adds is left out.", "An assumed error of 0.06 eV/Å² in the force constants could change the largest r by about 0.84 pm/V.", "The product n³r is largest for about the same light and field as r.", "The remaining notes are on the crystal's structure and ground state.", "The crystal's relaxation began in space group P1 with 9 atoms in the primitive cell, and ended within 0.03 Å of the higher symmetry of space group Cm."]}, "run_times": {"this_property": ["r²SCAN DFPT Raman tensors and χ⁽²⁾ with their ground state (9 atoms, 36 k-points, 6×6×6 k-mesh for the field's response in a reduced basis): 15 min on 16 vCPUs (Intel Xeon).", "r²SCAN+rVV10 finite-difference Γ-point phonons with their ground state (9 atoms, 80 k-points): 57 s on 16 vCPUs (AMD EPYC).", "r²SCAN DFPT permittivity and Born charges with their ground state (9 atoms, 80 k-points, further k-points of its own for the field's response): 12 s on 16 vCPUs (AMD EPYC).", "Together these used 4.3 vCPU-hours."]}}